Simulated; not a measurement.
{"formula": "Pt2Cu3Au2", "space_group": "C2/m", "property": "optical response and colour of a metal", "method": {"name": "r²SCAN", "program": "dft", "known_error": "In our tests on 21 metals, its reflectance near 633 nm missed the measured one by 4 percentage points in the median, but by 19 to 28 in copper, TiN and AuAl₂, and in an earlier test by 38 in VN."}, "notes": ["The spectrum is that of independent particles, without local fields or spin–orbit coupling. The free electrons' damping isn't calculated, but taken as 0.1 eV. The transitions between bands are smeared by 0.1 eV, and their lifetimes, which would smooth peaks and dips, are left out.", "A reflectance is a flat surface's at normal incidence, and the colour is that of its mirror reflection in daylight. They and ε are means over polarisations. The film is free-standing and has that mean ε, and the sunlight is AM1.5G. The sphere is far smaller than the wavelength, and a value for a range is a mean over photon energy.", "r²SCAN puts the filled d bands of Cu and Au too high, so any transitions from them begin too low, in a true metal by some tenths of an eV.", "The lowest plasmon is taken as the first energy at which ε₁ rises through zero with an ε₂ under 2, or under 5 if that zero is sharp."], "structure": {"cell": {"a": 11.718, "b": 2.797, "c": 6.709, "beta": 113.17}, "sites": [["Pt", "4i", 0.132, 0, 0.4259], ["Cu", "2a", 0, 0, 0], ["Cu", "4i", 0.4295, 0, 0.2905], ["Au", "4i", 0.2915, 0, 0.8618]], "relaxed_in": "r²SCAN", "starting_structure": "a calculated one from the Alexandria database"}, "values": {"unscreened_plasma_energy_of_free_electrons_eV": 6.01, "least_unscreened_plasma_energy_over_polarisations_eV": 5.52, "polarisation_of_plasmon_and_onset": "in the direction in which the crystal conducts best", "lowest_plasmon_eV": null, "interband_onset_eV": null, "reflectance_percent": {"450 nm": 57, "550 nm": 62, "633 nm": 66, "650 nm": 66}, "permittivity_at_633_nm": {"ε1": -11, "ε2": 18}, "interband_ε2": {"0.5 eV": 75, "0.75 eV": 47, "1 eV": 36, "1.25 eV": 29, "1.5 eV": 26, "2 eV": 17, "3 eV": 10, "5 eV": 5.4}, "plasmonic_quality_−ε1/ε2_at_633_nm": 0.58, "colour_CIELAB": {"L*": 83, "a*": 1, "b*": 5, "C*": 5}, "sunlight_absorbed_by_an_opaque_piece_percent": 32, "daylight_through_a_10_nm_film_percent": 26, "width_of_hyperbolic_range_eV": 0.0, "absorption_of_a_small_sphere_in_water_um2_per_um3": {"400 to 700 nm": 19, "700 to 1350 nm": 4.1}, "mean_interband_ε2_from_800_to_2500_nm": 39}, "ground_state": {"method": "r²SCAN", "program": "dft", "energy_above_hull_meV_per_atom": 68, "magnetic_order": "none"}, "notes_on_the_results": {"notes": ["The free electrons' plasma energy is 6.01 eV (6.5 along b, 6.0 at 3° from a and 5.5 nearly perpendicular to the ab plane). The plasmon is given for light polarised in the direction in which the crystal conducts best. That polarisation's ε₁ first rises through zero at 5.66 eV, but with an ε₂ of 5.0 that is too damped to count as a plasmon. That polarisation has no plasmon up to 24 eV.", "For light polarised in the direction in which the crystal conducts best, the ε₂ of the transitions between bands is already over 1 at 0.3 eV, the lowest energy that is looked at, so no onset is given.", "The absorption of a small sphere of it in water has no strong, clear peak between 0.5 and 5 eV, but rises to 80 μm² per μm³ by 5 eV. The sphere's plasmon needs ε₁ near −3.5 and a small ε₂.", "From 5.72 eV to 6.61 eV, ε₁ is negative for one polarisation and positive for another, and that is the widest of several such stretches. But to count as hyperbolic it has to be larger in size than ε₂ in both, and no such range is 0.05 eV wide. Within that stretch it comes nearest at 6.36 eV, where ε is −0.22 + 5.0i along b and 0.21 + 4.6i at 7° from a."]}, "run_times": {"this_property": ["r²SCAN single point with independent-particle optics (7 atoms, 756 k-points, 110 bands, k·p interpolation between the k-points): 3.6 min on 4 vCPUs (AMD EPYC)."]}}